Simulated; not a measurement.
{"fragment": "SiH3SiH2", "formula": "Si2H5", "covered_by": "iPr-dad*, 1 in the cell, or 0.6 a nm²", "abbreviations": {"iPr-dad": "1,4-diisopropyl-1,4-diazabutadiene, C8H16N2"}, "face": "CoSi(100)", "about": "Part of a network of reactions for the thermal atomic layer deposition of CoSi on itself. The slab was cut from the crystal at rev-vdW-DF2's lattice (a = 4.419 Å), and is 7.5 Å thick, with its lowest 50% of atoms held and Co and Si outermost. In rev-vdW-DF2 it had the lowest surface energy, by only 1 to 3%, of 29 endings of 6 low-index faces that aren't polar, each in its smallest cell, at chemical potentials midway between those of the film's equilibria with its two neighbouring solids. In rev-vdW-DF2's tests of this slab with Cl, CO and an adatom, a finer k-mesh than the energies' moved an energy of adsorption by up to 0.008 eV (0.5%), a wider cell (where the site was the same) by 0.005 eV (0.3%), and more held layers by 0.01 eV (0.7%), where the percentages are of those energies' mean size. The clean slab has no moment in rev-vdW-DF2, but r²SCAN+rVV10 has a magnetic state that is 20 meV an atom lower, which isn't used.", "method": "Plane-wave PAW DFT in our DFT code. rev-vdW-DF2 made the structures and vibrations, from starts that learned potentials proposed, and r²SCAN+rVV10, optB88-vdW and RPBE are single points on those structures. optB88-vdW is close kin to rev-vdW-DF2, so their agreement shows little. RPBE has no dispersion, so it binds large fragments too weakly, to the slab and to each other. A star marks what is adsorbed. Energies are electronic, with no zero-point energy unless they say so. PET-MAD ran with D3 dispersion. The slab is Co64Si64, with its lowest 64 atoms held, in a cell of 1.56 nm² by 25 Å, with a dipole correction. Its k-mesh is 2×2 shifted for structures and 2×2 shifted for energies, which are extrapolated from a Gaussian smearing of 0.2 eV. Each energy had a search for lower electronic states. rev-vdW-DF2's also tested for a magnet, and the other methods have spin only where it found one. In a bond or a structure the slab's atoms are marked (s) and the layer's (l), and z is from the slab's highest atom under the layer alone. Atoms count as bonded within 1.22 times the sum of their covalent radii plus 0.1 Å, and hollows of different stacking aren't told apart. Wavenumbers are with the slab held still, so by the reduced mass the stretch of a bond to one of its atoms is too low, by up to about half where that atom is much the lighter. The layer is held still too, so the stretch of a heavy atom's bond to one of its light atoms can be several times too low. The layer's copies are spectators, and whatever the equation names is added to them. Every structure has that same count, which stay whole on the slab but are arranged anew, and its energy is taken against the layer alone, as its own search arranged it, which needn't be the lowest way. What is added can squeeze the spectators into the rest of a small cell, which can cost more than on a wide face at this coverage. Only a metal atom that is added, bare or in a complex, may bond to spectators, and not if one of its ligands is their like. Any other bond to one counts as another species, and so as another step. Whether such a layer would form, or last at a process's temperature, isn't tested here.", "the_layer_alone_in_rev-vdW-DF2": {"copies_by_their_bonds": {"C to 1 Co; C to 1 Co and 1 Si; N to 1 Co and 1 Si; N to 1 Si": 1}}, "known_errors": ["Against 9 binding energies of H, O and small molecules on Ru, Rh and Ir, derived from measurements, the mean absolute error was 0.33 eV (29% of the mean size) in rev-vdW-DF2, 0.49 (43%) in r²SCAN+rVV10, 0.33 (29%) in optB88-vdW and 0.29 (25%) in RPBE. In rev-vdW-DF2, all of them were too strong. RPBE's error is mostly that of NH₃ and two alkanes, which it binds too weakly or not at all. In rev-vdW-DF2, 7 differences between them of over 0.2 eV (0.61 on average) were 25% off, and 100% had the right sign. So rev-vdW-DF2 missed our pass mark (0.2 eV and 25%, with differences under 50% off and 85% right in sign). Trends between faces are barely tested. No measured case had a halogen, a precursor or a large ligand, or was on Mo or a compound.", "That check is of clean faces. Among spectators only two values were checked, water's binding among O on Ru and CO's barrier to burning among O on Rh (with 0.44 of a layer, against the measured 0.5), and the mean absolute error was 0.18 eV (20% of the mean size) in rev-vdW-DF2, 0.33 (37%) in r²SCAN+rVV10, 0.18 (21%) in optB88-vdW and 0.27 (30%) in RPBE. These are too few for a pass.", "A lower arrangement may exist. A fragment that is no step's reactant has seldom had such a start.", "Of 161 random states and tops on covered faces, a search twice as long from another seed found one lower by over 0.1 eV for 29 (18%), by 1.12 eV at most, and only a higher one for 25. It found one for 1 of the 2 that had none.", "In 14 random cases with no spin in the narrower cells, VASP's r²SCAN+rVV10 gave the saddles' heights over their two ends within 0.008 eV of this program's on average (1.0% of their mean size), and 0.04 eV at worst."], "search": "The learned potential PET-MAD relaxed 72 starts, and then 32 changes to the lowest. Some were set aside, as it broke up (2 starts); a spectator broke up (1 start). Another learned potential relaxed the lowest again. DFT relaxed 4 of the proposed structures.", "reaction": "2 SiH4(g) → SiH3SiH2* + 1.5 H2(g)", "its_energy_eV": {"covered": {"rev-vdW-DF2": -2.63, "r²SCAN+rVV10": -2.98, "optB88-vdW": -2.33, "RPBE": -1.47, "range": "1.51 eV, 64% of their mean size (0.65 eV without RPBE)", "signs": "agree"}, "clean": {"rev-vdW-DF2": -2.43, "r²SCAN+rVV10": -2.8, "optB88-vdW": -2.12, "RPBE": -1.5}}, "rise_from_the_clean_face_eV": {"rev-vdW-DF2": -0.2, "r²SCAN+rVV10": -0.18, "optB88-vdW": -0.21, "RPBE": 0.04, "range": "0.25 eV, 159% of their mean size (0.03 eV without RPBE)", "signs": "differ, but only by RPBE's"}, "in_rev-vdW-DF2": {"bonded": "Si to 2 Co and 3 Si; H to 1 Co (×2); Si to 1 Co and 1 Si", "bonded_on_the_clean_face": "Si to 2 Co and 3 Si; H to 1 Co (×2); Si to 1 Co and 1 Si", "bonds_to_the_slab_Å": {"Si1–Co(s)": [2.27, 2.37], "Si1–Si(s)": [2.78, 2.78, 2.84], "H2–Co(s)": [1.57], "Si4–Co(s)": [2.29], "Si4–Si(s)": [2.81], "H5–Co(s)": [1.53]}, "own_bonds_Å": {"Si1–H2": 1.78, "Si1–H3": 1.5, "Si1–Si4": 2.41, "Si4–H5": 1.8, "Si4–H6": 1.51, "Si4–H7": 1.51}, "bader_charge_e": -0.01, "bader_charges_e": {"Si1": 1.03, "H2": -0.38, "H3": -0.64, "Si4": 1.62, "H5": -0.34, "H6": -0.64, "H7": -0.65}, "work_function_eV": {"the_layer_alone": 3.91, "with_it": 4.06}, "wavenumbers_cm-1": "108 156 201 265 292 379 432 448 477 609 637 652 680 823 884 905 1661 1777 2044 2063 2071", "moment_of_the_cell_μB": {"the_layer_alone": 0.19, "with_it": 0}, "to_the_nearest_spectators_Å": ["H3–H(l) 2.30"], "structure_Å": "Si1 0.00 0.00 1.39; H2 -1.77 0.17 1.57; H3 0.24 -1.02 2.47; Si4 0.78 2.18 2.06; H5 1.55 3.67 1.43; H6 -0.36 2.83 2.81; H7 1.87 1.96 3.09; Co(s) 0.65 -0.56 -0.82; Si(s) -0.39 1.69 -0.79; Si(s) 2.26 0.99 -0.02; Si(s) -0.92 -2.17 -0.08; Co(s) -1.80 0.02 0.01; Co(s) 1.25 3.12 0.03; H(l) 1.93 -2.57 2.50"}, "notes": ["Some of the clean face's values are from a cell of another width."], "notes_on_the_results": {"doubts": ["The layer alone has a moment, but r²SCAN+rVV10 would make the whole slab a magnet. So that method ran without spin, and its energy includes rev-vdW-DF2's change with spin, of -0.00 eV."]}, "run_times": ["a search for a fragment's layers with the learned potential PET-MAD (284 atoms): 8,229 s on 16 vCPUs (AMD EPYC).", "anneals by molecular dynamics, and relaxations with a learned potential, and not DFT (154 atoms): 117 s on one shared H100.", "relaxations with a learned potential, and not DFT, 2 runs (154 to 161 atoms): 2 to 3 s each on one shared H100.", "rev-vdW-DF2 relaxation of a slab in our DFT code, 9 runs (154 to 161 atoms): 171 to 998 s each on 16 vCPUs (AMD EPYC, Intel Xeon).", "rev-vdW-DF2 single point on a slab in our DFT code, with a search for lower electronic states, 4 runs (154 to 161 atoms): 78 to 3,207 s each on 16 vCPUs (AMD EPYC, Intel Xeon).", "a search for a fragment's poses with the learned potential PET-MAD (135 atoms): 300 s on 16 vCPUs (AMD EPYC).", "a search for a fragment's poses among spectators with the learned potential PET-MAD (161 atoms): 618 s on 16 vCPUs (AMD EPYC).", "r²SCAN+rVV10 single point on a slab in our DFT code, with a search for lower electronic states, 2 runs (154 to 161 atoms): 240 to 317 s each on 16 vCPUs (AMD EPYC, Intel Xeon).", "optB88-vdW single point on a slab in our DFT code, with a search for lower electronic states, 2 runs (154 to 161 atoms): 124 to 1,054 s each on 16 vCPUs (Intel Xeon).", "RPBE single point on a slab in our DFT code, with a search for lower electronic states, 2 runs (154 to 161 atoms): 54 to 1,480 s each on 16 vCPUs (AMD EPYC, Intel Xeon).", "rev-vdW-DF2 force constants of an adsorbate by finite differences in our DFT code, 2 runs (161 atoms): 565 to 1,460 s each on 16 vCPUs (AMD EPYC, Intel Xeon)."]}